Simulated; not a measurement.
{"formula": "Cs2Pt3Po4", "space_group": "Fmmm", "property": "refractive index and optical absorption", "method": {"name": "r²SCAN with spin–orbit coupling, by independent particles, with the shift that would give HSE06's gap without the coupling, and without excitons, local fields or phonons", "program": "dft", "known_error": "In our tests it missed 15 measured gaps of compounds of Tl, Pb or Bi by 0.4 eV on average, mostly too low, and eight refractive indices were 4% too high."}, "notes": ["Each transition is smeared by 0.1 eV, which limits how well an onset is placed.", "The onsets share the error of HSE06's gap. In our tests on nine compounds of Pd, Pt or Ir without moments, none an oxide, fluoride or chloride, HSE06 missed the measured gap by 0.3 eV on average, either way.", "The remaining notes are on the crystal's structure and ground state.", "Nearly all the compounds of Po from which the hull is built are copies of like elements' compounds, so a missing competing phase is likelier than usual.", "The ground state's two gaps alone don't show whether spin–orbit coupling has inverted the bands.", "Without spin–orbit coupling, the gap in r²SCAN+rVV10 of a compound of Pb, Bi or Po can be far wider than the real one, as it is in PbTe and Bi₂Te₃.", "With spin–orbit coupling a gap in r²SCAN+rVV10 is usually too narrow, unless the bands are inverted, so it needn't be nearer the real one than the gap without."], "structure": {"cell": {"a": 7.075, "b": 12.412, "c": 14.255}, "sites": [["Cs", "8i", 0, 0, 0.3679], ["Pt", "4a", 0, 0, 0], ["Pt", "8e", 0.25, 0.25, 0], ["Po", "16m", 0, 0.1661, 0.1241]], "relaxed_in": "r²SCAN+rVV10", "starting_structure": "a guess, made by putting other elements into another crystal's structure, with its cell estimated from like compounds, by learned potentials and a fit to DFT's volumes"}, "values": {"refractive_index_at_long_wavelengths": 3.37, "electronic_permittivity": 11.4, "refractive_index_at_589_nm": 3.35, "refractive_index_at_589_nm_by_polarisation": {"along a": 3.61, "along b": 3.73, "along c": 2.71}, "birefringence_at_long_wavelengths": 0.131, "birefringence_at_589_nm": 1.023, "abbe_number": null, "onset_of_direct_absorption_at_1_per_μm_eV": 1.04, "onset_above_band_gap_eV": 0.18, "onset_of_direct_absorption_at_10_per_μm_eV": 1.42, "direct_absorption_at_589_nm_per_μm": 32, "efficiency_of_an_ideal_solar_cell_0.5_μm_thick_by_direct_absorption_percent": 24.8}, "ground_state": {"method": "r²SCAN+rVV10", "program": "dft", "energy_above_hull_meV_per_atom": 28, "magnetic_order": "none"}, "notes_on_the_results": {"notes": ["Every transition is moved up by 0.37 eV, which without the coupling would make the least direct gap 1.13 eV, as in HSE06. The coupling narrows r²SCAN's least direct gap by 0.17 eV, to 0.59 eV, which the shift makes 0.96 eV. It narrows r²SCAN's band gap by 0.19 eV, and the same change turns the 1.05 eV in HSE06 into 0.86 eV.", "The polarisations' onsets lie close together: their spread, from where one reaches 1 per μm to where all do, is 0.07 eV.", "Up to 8 eV, the mean ε₂, smoothed by 0.1 eV, has peaks of 10 at 1.7 eV and 11 at 3.1 eV.", "Light of 589 nm lies above the direct gap, so the index there is the real part of a complex one, which we haven't tested and which can change fast with the wavelength. The mean index doesn't rise from 656 nm to 486, where it is 3.57 and 3.09, so it has no Abbe number.", "Sunlight (AM1.5G) offers 52.1 mA/cm² above the band gap of 0.86 eV, of which a film 500 nm thick on a mirror, with no reflection at its front, absorbs 46.8 by direct transitions. With only the radiative loss of a perfect absorber with that gap, a film's efficiency would be 24.8%.", "Without the coupling, by the same functional and shift, absorption would reach 1 per μm at 1.15 eV, which is 0.10 eV above its band gap of 1.05 eV; the spread between polarisations would be 0.68 eV; at 589 nm the absorption would be 25 per μm and the index 4.21; a film's efficiency would be 28.5%."]}, "run_times": {"this_property": ["r²SCAN single point, 2 runs (9 atoms): 26 s (32 k-points) and 42 s (160 k-points) on 4 vCPUs (Intel Xeon).", "r²SCAN single point with band energies (9 atoms, 96 k-points, bands at 97 k-points): 14 s on 16 vCPUs (AMD EPYC).", "r²SCAN single point with band energies, 2 runs (9 atoms, 96 k-points): 45 s (bands at 19 k-points) and 53 s (bands at 26 k-points) on 4 vCPUs (Intel Xeon).", "HSE06 single point with band energies (9 atoms, 4×4×4 k-mesh, bands at 6 k-points): 74 s on 16 vCPUs (Intel Xeon).", "r²SCAN+SOC single point with band energies (9 atoms, 4×4×4 k-mesh, with a search for the band edges over many further k-points): 8.8 min on 16 vCPUs (Intel Xeon).", "r²SCAN+SOC ground state and band symmetries (9 atoms, 4×4×4 k-mesh): 87 s on 16 vCPUs (Intel Xeon).", "r²SCAN+SOC single point with independent-particle optics (9 atoms, 6×6×6 k-mesh, 12×12×12 k-mesh for the optics, 138 empty bands): 37 min on 32 vCPUs (Intel Xeon).", "r²SCAN single point with independent-particle optics (9 atoms, 6×6×6 k-mesh, 12×12×12 k-mesh for the optics, 69 empty bands): 1.8 min on 16 vCPUs (AMD EPYC).", "r²SCAN single point with independent-particle optics (9 atoms, 5×5×5 k-mesh, 69 empty bands, k·p interpolation between the k-points): 36 min on 4 vCPUs (Intel Xeon).", "Together these used 26 vCPU-hours."]}}